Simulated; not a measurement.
{"title": "an adsorbed RuF₃ taking F from the terrace, and leaving as RuF₄, on Ru(10-10) with 4 F on the cell's terrace", "sort": "a metal adatom's uptake of a ligand, and its desorption", "process": "chemical etching, by neutral molecules or atoms in a vacuum, with no ions, light or solvent", "equation": "*RuF₃ + *F → RuF₄(g)", "notation": "A star marks an atom or group that is bound to the metal, and (g) one molecule in the gas. The adatom is written with every ligand that touches it, whether or not that also touches the terrace.", "surface": "Ru(10-10), with one Ru adatom as *RuF₃, and 4 further F on the terrace in each cell (4.4 per nm²). A learned potential relaxed 240 arrangements, and DFT 3 of the lowest that have just those ligands on the adatom, a further F near it and a whole terrace. The lowest that kept those ligands and the terrace in DFT is used, and another form may be lower.", "series": [{"series": "A metal's adatom takes a ligand from the terrace and desorbs (the element that it takes: F; the atoms of that element that it already has: 3; its other ligands, which are O atoms: 0; the atoms of that element on the cell's terrace: 4)", "what_changes": "the metal and its face", "here": "Ru on Ru(10-10)"}, {"series": "A metal's adatom takes a ligand from the terrace and desorbs (the metal and its face: Ru on Ru(10-10); the atoms of that element that it already has: 3; its other ligands, which are O atoms: 0; the atoms of that element on the cell's terrace: 4)", "what_changes": "the element that it takes", "here": "F"}, {"series": "A metal's adatom takes a ligand from the terrace and desorbs (the metal and its face: Ru on Ru(10-10); the element that it takes: F; its other ligands, which are O atoms: 0; the atoms of that element on the cell's terrace: 4)", "what_changes": "the atoms of that element that it already has", "here": 3}, {"series": "A metal's adatom takes a ligand from the terrace and desorbs (the metal and its face: Ru on Ru(10-10); the element that it takes: F; the atoms of that element that it already has: 3; its other ligands, which are O atoms: 0)", "what_changes": "the atoms of that element on the cell's terrace", "here": 4}], "method": {"slab": "The slab was cut from the bulk crystal, with 8 atomic layers. The lowest 4 are held at the bulk's places. For this record DFT relaxed all but the 32 held atoms of the slab's 72 (Ru₆₅F₇), in a periodic cell of 10.79 by 10.07 Å at 122° (0.92 nm²) that is 22.5 Å high.", "dft": "Plane-wave PAW DFT, with a cutoff of 570 eV (around which the plane waves fade out), a 3×3 mesh of k-points centred on Γ, Gaussian smearing of 0.2 eV and a dipole correction. Each gas is one molecule in a box, at the same cutoff. Structures were converged on r²SCAN+rVV10's own forces, to 0.03 eV/Å unless a doubt says otherwise, by our optimiser, in which a learned potential only chooses the next point. Each energy is then a single point with a search for lower electronic states, magnetic ones included.", "search": "Paths were searched with the potential PET-MAD (PET-MAD-S 1.6, learned from r²SCAN without spin), with D3(BJ) added. From 2 choices of reacting atoms it relaxed 379 poses with the bonds half made, tried to climb from 3 of them to saddles, and drove the bonds from 40 other starts, and found 39 paths, repeats included. The choices were of these sorts: with F pulled along the terrace; with F pulled off the terrace. 4 of the lowest paths were then tried in DFT. The record gives the lowest, preferring those without side reactions. Each saddle has a negative curvature in DFT, and was followed down on both sides. A lower path, or another reaction altogether, may exist. Beside those counts, a second search from 42 new starts, with another learned potential, offered DFT two further paths. The path that is given came from it.", "zero_point_terms": "They are harmonic, from the vibrations of 8 atoms at and around the reacting bonds, with all the others held.", "warnings": "The optimiser's points go through the program's interface for dynamics, which can warn of a trajectory's energy whenever the search jumps to an unrelated structure. A real change of electronic state at a given structure shows against its single point, and is then listed as a doubt."}, "known_errors": ["This sort of step hasn't been checked against measurements. In a related check of 14 measured bonds of H, O, Cl and I atoms to metals, r²SCAN+rVV10 overbound by a mean 12% (28% in the four with a halogen), where RPBE erred by 5%.", "In 25 such steps whose site and path were searched again, from other seeds and harder, the barrier moved by a mean 0.09 eV (16%). It fell by 0.1 to 0.2 eV in four, and rose by 0.1 to 0.5 eV in six. ", "Energies are electronic ones, extrapolated to no smearing, with no zero-point, thermal or entropy terms and no spin–orbit coupling. They hold for this slab and coverage, and the slab's size wasn't varied for this case.", "The adatom stands for one that a step edge, an ion or earlier etching has supplied, and the cost of making it isn't included. Real metals often etch through a thicker reacted layer, or as dimers and trimers, which weren't calculated."], "doubts": ["The leaving molecule has an open shell, for which semilocal DFT without spin–orbit coupling is less sure. That bears only on the energies to the gas.", "Some of these results are doubtful; see the notes after them."], "reacting_bonds": {"mechanism_searched": "The adatom binds one more F, which may also stay bound to the terrace. The path ends at the adsorbed RuF₄, if that has a minimum, and the desorption is then given only as an energy.", "bonds_to_form": ["Ru65–F69"], "bonds_free_to_break_or_stay": ["Ru60–F69", "Ru58–F69"]}, "outcome": "One saddle was found on the path. The step's largest rise is from the path's start to the products apart. The path's end is barely a minimum, and would hardly last. Another ligand's bond also changes on the way, so the path isn't that of this uptake alone. At the path's end the new ligand is on 1 terrace atom.", "values": [{"quantity": "barrier, on a path with further reactions", "eV": {"r²SCAN+rVV10": 0.1, "RPBE": 0.15}, "zero_point_term_to_add_eV": {"r²SCAN+rVV10": -0.02}}, {"quantity": "reverse barrier, with further reactions", "definition": "The energy of the saddle less that of the path's end. It isn't that of the equation as written, since other bonds have changed too (in the path's end, Ru65–F66 parted).", "eV": {"r²SCAN+rVV10": 0.02, "rev-vdW-DF2": 0.02, "RPBE": -0.01}, "agreement": "The slab's 2 methods with dispersion span 0.00 eV.", "zero_point_term_to_add_eV": {"r²SCAN+rVV10": -0.01}}, {"quantity": "largest rise", "definition": "Each method's own largest rise from one state to a later one, between the reactants and the products, among the states that it calculated. In r²SCAN+rVV10 it's from the path's start to the products apart.", "eV": {"r²SCAN+rVV10": 4.69, "rev-vdW-DF2": 4.42, "RPBE": 2.74}, "agreement": "The slab's 2 methods with dispersion span 0.27 eV, or 6% of r²SCAN+rVV10's value.", "zero_point_term_to_add_eV": {"r²SCAN+rVV10": 0.01}}, {"quantity": "reaction energy", "definition": "The energy of the products apart less that of the surface before the step. It's negative where the step releases energy. The surface after is the lowest of 3 relaxed forms.", "eV": {"r²SCAN+rVV10": 4.64, "rev-vdW-DF2": 4.42, "RPBE": 2.7}, "agreement": "The slab's 2 methods with dispersion agree on the sign, and span 0.22 eV, or 5% of r²SCAN+rVV10's value. RPBE, without dispersion, has the same sign as r²SCAN+rVV10.", "zero_point_term_to_add_eV": {"r²SCAN+rVV10": -0.01}}, {"quantity": "reaction energy before anything leaves, with further reactions", "definition": "The energy of the path's end less that of the surface before the step. The path's end may not be the adsorbed product's lowest form. It isn't that of the equation as written, since other bonds have changed too (in the path's end, Ru65–F66 parted).", "eV": {"r²SCAN+rVV10": 0.02, "rev-vdW-DF2": 0.15, "RPBE": 0.12}, "agreement": "The slab's 2 methods with dispersion agree on the sign, and span 0.13 eV.", "zero_point_term_to_add_eV": {"r²SCAN+rVV10": -0.02}}, {"quantity": "desorption energy of what leaves, with further reactions", "definition": "The energy of the products apart less that of the path's end. It includes the surface's relaxation afterwards, and no barrier to it was searched for. The path's end may not be the adsorbed product's lowest form. It isn't that of the equation as written, since other bonds have changed too (in the path's end, Ru65–F66 parted).", "eV": {"r²SCAN+rVV10": 4.62, "rev-vdW-DF2": 4.27, "RPBE": 2.58}, "agreement": "The slab's 2 methods with dispersion agree on the sign, and span 0.35 eV, or 8% of r²SCAN+rVV10's value. RPBE, without dispersion, has the same sign as r²SCAN+rVV10.", "zero_point_term_to_add_eV": {"r²SCAN+rVV10": 0.01}}, {"quantity": "reaction energy to the lowest adsorbed product found", "definition": "The energy of the lowest adsorbed product of a separate search, to which no path was calculated, less that of the surface before the step. In it the adatom is on 3 terrace atoms, and has F at 2.01 Å (on 1 terrace atom), F at 2.02 Å (on 1 terrace atom), F at 2.02 Å (on 1 terrace atom) and F at 2.03 Å (on 1 terrace atom).", "eV": {"r²SCAN+rVV10": -0.53, "rev-vdW-DF2": -0.56, "RPBE": -0.49}, "agreement": "The slab's 2 methods with dispersion agree on the sign, and span 0.03 eV, or 6% of r²SCAN+rVV10's value. RPBE, without dispersion, has the same sign as r²SCAN+rVV10."}, {"quantity": "desorption energy from the lowest adsorbed product found", "definition": "The energy of the products apart less that of this adsorbed product. No barrier to it was searched for.", "eV": {"r²SCAN+rVV10": 5.17, "rev-vdW-DF2": 4.98, "RPBE": 3.19}, "agreement": "The slab's 2 methods with dispersion agree on the sign, and span 0.19 eV, or 4% of r²SCAN+rVV10's value. RPBE, without dispersion, has the same sign as r²SCAN+rVV10."}], "notes": ["In the surface after the step the other adsorbed F atoms are in the lowest arrangement that was relaxed for this record, so the energies to the gas include their rearranging.", "rev-vdW-DF2's values are less sure, since the program warned of the surface before the step, the path's start, the saddle and the path's end (unconfirmed state).", "In rev-vdW-DF2 the atoms' moments differ much from r²SCAN+rVV10's in the surface before the step, the path's start, the saddle, the path's end and the surface after the step.", "RPBE's values are less sure, since the program warned of the surface before the step, the path's start, the saddle and the path's end (unconfirmed state).", "In RPBE the atoms' moments differ much from r²SCAN+rVV10's in the surface before the step, the path's start, the saddle, the path's end and the surface after the step."], "states": {"about": "All of these are r²SCAN+rVV10's, unless a key names another method. An atom's number is its place in the cell, and a bonded neighbour is any atom within about 1.3 times the sum of the covalent radii, which at a saddle can be a mere contact. Energies count from the surface before the step, with any arriving gas far away. An imaginary wavenumber is from DFT's curvature along a direction that the optimiser's model gave, so its size is a lower limit. Atoms' moments are Hirshfeld's. Where a molecule has no bound empty level, its LUMO is a state of its box. A d band's centre is taken from 10 eV below the Fermi level to 5 eV above. The dipole is the whole cell's, and is positive where its positive end is on top.", "in_order": [{"state": "the surface before the step", "is": "a minimum", "energy_eV": 0.0, "lengths_Å": {"Ru65–F69": 3.19, "Ru60–F69": 2.08, "Ru58–F69": 2.1}, "bonded_neighbours_Å": {"Ru58": "F69 2.10, F71 2.10, 8 Ru at 2.62 to 2.77", "Ru60": "F69 2.08, 9 Ru at 2.59 to 2.77", "Ru65": "F66 2.00, F67 2.02, F68 2.22, Ru55 2.51, Ru62 2.57, Ru60 2.59", "F69": "Ru60 2.08, Ru58 2.10"}, "bader_charges_e": {"Ru58": 0.45, "Ru60": 0.24, "Ru65": 0.92, "F69": -0.64}, "moments_muB": {"cell": -1.2, "Ru58": -0.55, "Ru60": 0.09, "Ru65": -1.4, "F69": -0.02}, "work_function_eV": 5.94, "d_band_centres_from_the_fermi_level_eV": {"Ru58": -1.81, "Ru60": -1.87, "Ru65": -1.56}, "cell's_moment_by_method_muB": {"r²SCAN+rVV10": 1.2, "rev-vdW-DF2": 0.8, "RPBE": 1.0}, "dipole_e_Å": -0.53}, {"state": "the path's start", "is": "a minimum", "energy_eV": -0.05, "lengths_Å": {"Ru65–F69": 2.58, "Ru60–F69": 1.93, "Ru58–F69": 3.56}, "bonded_neighbours_Å": {"Ru58": "F71 2.09, 8 Ru at 2.59 to 2.74", "Ru60": "F69 1.93, 8 Ru at 2.56 to 2.74", "Ru65": "F66 2.14, F68 2.17, F67 2.25, Ru55 2.48, Ru62 2.58, Ru63 2.59, Ru49 2.79", "F69": "Ru60 1.93"}, "bader_charges_e": {"Ru58": 0.27, "Ru60": 0.34, "Ru65": 0.94, "F69": -0.62}, "moments_muB": {"cell": -2.13, "Ru58": 0.67, "Ru60": -0.27, "Ru65": -2.09, "F69": -0.05}, "work_function_eV": 6.38, "dipole_e_Å": -0.76, "other_bonds_since_the_reactants": "Ru49–Ru65 and Ru63–Ru65 formed, and Ru60–Ru65 parted"}, {"state": "the saddle", "is": "a saddle", "energy_eV": 0.05, "lengths_Å": {"Ru65–F69": 2.34, "Ru60–F69": 2.01, "Ru58–F69": 3.87}, "angles_deg": {"Ru60–F69–Ru65": 105, "Ru58–F69–Ru65": 132}, "imaginary_wavenumber_per_cm": 90, "bonded_neighbours_Å": {"Ru58": "F71 2.06, 8 Ru at 2.61 to 2.74", "Ru60": "F69 2.01, 8 Ru at 2.58 to 2.74", "Ru65": "F68 2.17, F67 2.30, F69 2.34, F66 2.39, Ru55 2.48, Ru63 2.58, Ru62 2.58, Ru49 2.74", "F69": "Ru60 2.01, Ru65 2.34"}, "bader_charges_e": {"Ru58": 0.27, "Ru60": 0.3, "Ru65": 0.89, "F69": -0.65}, "moments_muB": {"cell": -1.17, "Ru58": -0.57, "Ru60": 0.33, "Ru65": -2.01, "F69": -0.03}, "work_function_eV": 6.29, "dipole_e_Å": -0.71, "other_bonds_since_the_reactants": "Ru49–Ru65 and Ru63–Ru65 formed, and Ru60–Ru65 parted"}, {"state": "the path's end", "is": "a minimum", "energy_eV": 0.02, "lengths_Å": {"Ru65–F69": 2.23, "Ru60–F69": 2.06, "Ru58–F69": 3.97}, "bonded_neighbours_Å": {"Ru58": "F71 2.05, 8 Ru at 2.61 to 2.75", "Ru60": "F69 2.06, 8 Ru at 2.58 to 2.75", "Ru65": "F68 2.16, F69 2.23, F67 2.26, Ru55 2.46, Ru63 2.57, Ru62 2.62, Ru49 2.79", "F69": "Ru60 2.06, Ru65 2.23"}, "bader_charges_e": {"Ru58": 0.26, "Ru60": 0.28, "Ru65": 0.86, "F69": -0.65}, "moments_muB": {"cell": -1.22, "Ru58": -0.51, "Ru60": 0.43, "Ru65": -1.99, "F69": -0.03}, "work_function_eV": 6.22, "dipole_e_Å": -0.67, "other_bonds_since_the_reactants": "Ru49–Ru65, Ru63–Ru65 and Ru64–F66 formed, and Ru60–Ru65 and Ru65–F66 parted"}, {"state": "the surface after the step", "is": "a minimum", "bonded_neighbours_Å": {"Ru58": "8 Ru at 2.58 to 2.75", "Ru60": "F72 2.10, 8 Ru at 2.61 to 2.75"}, "bader_charges_e": {"Ru58": -0.02, "Ru60": 0.22}, "moments_muB": {"cell": 0.0, "Ru58": -0.65, "Ru60": 0.64}, "work_function_eV": 5.77, "cell's_moment_by_method_muB": {"r²SCAN+rVV10": 0.0, "rev-vdW-DF2": 0.0, "RPBE": 0.0}, "dipole_e_Å": -0.44}, {"state": "the leaving gas", "is": "a molecule of RuF₄", "lengths_Å": {"Ru65–F69": 1.85}, "bonded_neighbours_Å": {"Ru65": "F69 1.85, F66 1.85, F68 1.85, F67 1.85", "F69": "Ru65 1.85"}, "bader_charges_e": {"Ru65": 2.17, "F69": -0.54}, "moments_muB": {"molecule": 4.0, "Ru65": 3.05, "F66": 0.24, "F67": 0.24, "F68": 0.24}, "homo_lumo_gap_eV": {"r²SCAN+rVV10": 1.54}}]}, "structures": {"about": "Positions in Å of the reacting groups and the atoms that hold them, with the vacuum along +z. The minima and saddles are r²SCAN+rVV10's. The slab is periodic in its plane, so two bonded atoms may be printed a cell apart.", "the path's start": "Ru49 4.07 5.32 13.04; Ru55 1.34 5.33 12.94; Ru58 -2.73 3.20 13.73; Ru60 0.01 3.15 13.78; Ru61 0.04 7.41 13.81; Ru62 2.71 3.23 13.75; Ru63 2.72 7.42 13.75; Ru64 5.46 3.17 13.73; Ru65 2.31 5.32 15.21; F66 3.01 3.37 15.78; F67 0.48 6.57 15.58; F68 3.11 7.26 15.76; F69 0.25 3.81 15.58", "the saddle": "Ru49 4.07 5.32 13.03; Ru55 1.34 5.33 12.93; Ru58 -2.71 3.20 13.74; Ru60 0.03 3.18 13.78; Ru61 0.04 7.41 13.81; Ru62 2.69 3.21 13.71; Ru63 2.73 7.42 13.74; Ru64 5.44 3.18 13.81; Ru65 2.38 5.30 15.18; F66 3.74 3.36 15.51; F67 0.50 6.57 15.57; F68 3.19 7.24 15.75; F69 0.63 3.81 15.59", "the path's end": "Ru49 4.06 5.32 13.03; Ru55 1.34 5.33 12.93; Ru58 -2.71 3.20 13.73; Ru60 0.04 3.19 13.77; Ru61 0.03 7.42 13.81; Ru62 2.69 3.21 13.72; Ru63 2.72 7.42 13.74; Ru64 5.46 3.17 13.85; Ru65 2.31 5.34 15.20; F66 3.97 3.14 15.39; F67 0.45 6.57 15.57; F68 3.14 7.26 15.76; F69 0.73 3.81 15.60"}, "notes_on_the_results": {"doubts": ["In r²SCAN+rVV10 this slab is slightly lower with weak magnetic moments, which are probably an artefact of the functional.", "The program warned of the electronic state or energy of the lowest adsorbed product (unconfirmed state).", "By the path's end, Ru65–F66 parted too. The equation doesn't show that, and the energies include it.", "The program warned of the electronic state or energy of the path's start (changed order, unconfirmed state).", "The program warned of the electronic state or energy of the saddle (unconfirmed state)."]}, "run_times": ["search for an adatom's site with the learned potential PET-MAD and D3(BJ), 2 runs (72 atoms): 846 to 897 s each on 16 vCPUs (AMD EPYC).", "r²SCAN+rVV10 relaxation, with the learned potential PET-MAD choosing the steps, 13 runs (67 to 72 atoms): 146 to 2,012 s each on 16 vCPUs (AMD EPYC, AMD EPYC 9755, Intel Xeon, Intel Xeon 6975P-C).", "r²SCAN+rVV10 single point, with a search for lower electronic states, 16 runs (67 to 72 atoms): 2,473 to 5,673 s each on 16 vCPUs (AMD EPYC, AMD EPYC 9755, Intel Xeon, Intel Xeon 6975P-C, Intel Xeon Platinum 8488C).", "r²SCAN+rVV10 relaxations of a molecule in the DFT code, from several shapes and spins (5 atoms): 1,637 s on 8 vCPUs (AMD EPYC).", "starts for a second search with the learned potential PET-MAD and D3(BJ), 2 runs (72 atoms): 196 to 198 s each on 8 vCPUs (AMD EPYC).", "searches for saddles and their ends with a learned potential, and not DFT, 2 runs (72 atoms): 7 to 28 s each on one shared H100.", "single points on a second search's paths with the learned potential PET-MAD and D3(BJ), 2 runs (72 atoms): 260 to 515 s each on 4 vCPUs (AMD EPYC).", "search for the step's paths with the learned potential PET-MAD and D3(BJ), 2 runs (72 atoms): 580 to 861 s each on 16 vCPUs (AMD EPYC, Intel Xeon).", "r²SCAN+rVV10 search for saddles and their ends in the DFT code, with the learned potential PET-MAD choosing the steps (72 atoms): 20,168 s on 16 vCPUs (Intel Xeon).", "relaxations with the learned potential PET-MAD and D3(BJ) (67 atoms): 425 s on 8 vCPUs (Intel Xeon).", "r²SCAN+rVV10 relaxation of a molecule in the DFT code, with the learned potential PET-MAD choosing the steps, 2 runs (5 atoms): 95 to 155 s each on 8 vCPUs (AMD EPYC, AMD EPYC 9755).", "r²SCAN+rVV10 single point of a molecule in the DFT code, with a search for lower electronic states, 2 runs (5 atoms): 27 to 42 s each on 8 vCPUs (AMD EPYC, AMD EPYC 9755).", "rev-vdW-DF2 single point of a molecule in the DFT code, with a search for lower electronic states (5 atoms): 40 s on 8 vCPUs (AMD EPYC 9755).", "RPBE single point of a molecule in the DFT code, with a search for lower electronic states (5 atoms): 17 s on 8 vCPUs (AMD EPYC 9755).", "rev-vdW-DF2 single point, with a search for lower electronic states, 2 runs (72 atoms): 571 to 1,176 s each on 16 vCPUs (Intel Xeon 6975P-C, Intel Xeon Platinum 8488C).", "RPBE single point, with a search for lower electronic states, 2 runs (72 atoms): 472 to 1,203 s each on 16 vCPUs (AMD EPYC 9755, Intel Xeon 6975P-C).", "rev-vdW-DF2 single points on 4 structures in the DFT code, with a search for lower electronic states (72 atoms): 2,885 s on 16 vCPUs (Intel Xeon 6975P-C).", "RPBE single points on 4 structures in the DFT code, with a search for lower electronic states (72 atoms): 6,500 s on 16 vCPUs (Intel Xeon Platinum 8259CL).", "r²SCAN+rVV10 force constants by finite differences in the DFT code, 5 runs (67 to 72 atoms): 2,508 to 6,971 s each on 16 vCPUs (AMD EPYC 9755, Intel Xeon 6975P-C).", "r²SCAN+rVV10 force constants by finite differences in the DFT code (5 atoms): 333 s on 8 vCPUs (AMD EPYC 9755)."]}